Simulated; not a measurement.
{"formula": "V6Ga5", "space_group": "P6_3/mmc", "property": "surface energy and work function", "of": {"face": "(1 0 -1 1)", "terminations": ["Ga, with V2Ga at 0.29 Å beneath it as cut", "VGa2, with V3Ga at 0.22 Å beneath it as cut"]}, "method": {"name": "r²SCAN on a slab", "program": "dft"}, "notes": ["The slab's two sides differ, so its energy and stress are their means, and any pair of numbers is in the order of the terminations.", "The slab is bare and stoichiometric. A learned potential (PET-OMat) chose its cut and starting positions, from which r²SCAN relaxed it, with its middle held.", "The remaining notes are on the crystal's structure and ground state.", "r²SCAN can give a metal moments that are too large, or that the real one lacks, and can choose the wrong order."], "caution": "Some of these results are doubtful; see the notes after them.", "structure": {"cell": {"a": 8.443, "c": 5.105}, "sites": [["V", "6g", 0.5, 0, 0], ["V", "6h", 0.1565, 0.313, 0.25], ["Ga", "2a", 0, 0, 0], ["Ga", "2c", "1/3", "2/3", 0.25], ["Ga", "6h", 0.7964, 0.5928, 0.25]], "relaxed_in": "r²SCAN", "starting_structure": "a calculated one from the Materials Project", "slab": {"atoms": 66, "thickness_A": 12.6, "surface_cell": {"a": 8.44, "b": 9.87, "gamma": 64.7}}}, "values": {"mean_surface_energy_J_per_m2": null, "work_function_eV": null}, "ground_state": {"method": "r²SCAN", "program": "dft", "energy_above_hull_meV_per_atom": 32, "magnetic_order": "ferrimagnetic", "kind_of_order_is_decided_in_this_method": false}, "notes_on_the_results": {"notes": ["The slab, or the cell that it's set against, may not have kept the crystal's state of spins and orbitals. So its figures are unreliable, and none is given as a value.", "The cut breaks 27.9 V–Ga (2.56 to 2.76 Å), 15.9 Ga–Ga (2.55 to 3.27 Å) and 12.0 V–V (2.55 to 2.82 Å) bonds per nm², for the two new faces together.", "The remaining notes are on the crystal's structure and ground state.", "The magnetic order is undecided, since the lowest states are too close to rank with confidence.", "In its magnetic order, a distortion shifts atoms by up to 0.01 Å, which is averaged out in the structure that is given."], "on_the_method": {"known_error": "None applies, since it gives no value."}}, "run_times": {"this_property": ["The learned potential PET-OMat, first guess at the structure, which DFT may not use (22 atoms): 12 s on 4 vCPUs (AMD EPYC).", "The learned potential PET-OMat, screening and relaxations of candidate slabs, 3 runs (at most 96 atoms): from 57 s (1 face) to 4.1 min (7 faces) on 16 vCPUs (AMD EPYC), summing to 7.2 min.", "r²SCAN relaxation in a fixed cell, 5 runs (spin-polarised, cell with vacuum): from 5.6 min (44 atoms, 40 k-points, 8 steps) to 19 min (66 atoms, 25 k-points, 8 steps) on 16 vCPUs (AMD EPYC), summing to 51 min.", "r²SCAN single point, 8 runs (spin-polarised): from 75 s (22 atoms, 637 k-points) to 11 min (66 atoms, 49 k-points, cell with vacuum) on 16 vCPUs (AMD EPYC), summing to 40 min.", "Together these used 26 vCPU-hours.", "These runs were for 5 cuts of its faces together."]}}